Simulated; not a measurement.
{"fragment": "dmap", "formula": "C5H12NO", "covered_by": "Si*, 20 in the cell, or 13.0 a nm²", "abbreviations": {"dmap": "1-dimethylamino-2-propoxide, C5H12NO"}, "face": "NiSi(111)", "about": "Part of a network of reactions for the thermal atomic layer deposition of NiSi on itself. The slab was cut from the crystal at rev-vdW-DF2's lattice (a = 5.156, b = 3.364, c = 5.600 Å), and is 8.2 Å thick, with its lowest 57% of atoms held and Ni and Si outermost. In rev-vdW-DF2 it had the lowest surface energy, by only 1 to 3%, of 39 endings of 9 low-index faces that aren't polar, each in its smallest cell, at chemical potentials midway between those of the film's equilibria with its two neighbouring solids. In rev-vdW-DF2's tests of this slab with Cl, CO and an adatom, a finer k-mesh than the energies' moved an energy of adsorption by up to 0.01 eV (0.8%), a wider cell (where the site was the same) by 0.009 eV (0.7%), and more held layers by 0.03 eV (2.3%), where the percentages are of those energies' mean size.", "method": "Plane-wave PAW DFT in our DFT code. rev-vdW-DF2 made the structures and vibrations, from starts that learned potentials proposed, and r²SCAN+rVV10, optB88-vdW and RPBE are single points on those structures. optB88-vdW is close kin to rev-vdW-DF2, so their agreement shows little. RPBE has no dispersion, so it binds large fragments too weakly, to the slab and to each other. A star marks what is adsorbed. Energies are electronic, with no zero-point energy unless they say so. PET-MAD ran with D3 dispersion. The slab is Ni56Si64, with its lowest 68 atoms held, in a cell of 1.54 nm² by 27.5 Å, with a dipole correction. Its k-mesh is 2×2 shifted for structures and 3×3 shifted for energies, which are extrapolated from a Gaussian smearing of 0.2 eV. Each energy had a search for lower electronic states. rev-vdW-DF2's also tested for a magnet, and the other methods have spin only where it found one. In a bond or a structure the slab's atoms are marked (s) and the layer's (l), and z is from the slab's highest atom under the layer alone. Atoms count as bonded within 1.22 times the sum of their covalent radii plus 0.1 Å, and hollows of different stacking aren't told apart. Wavenumbers are with the slab held still, so by the reduced mass the stretch of a bond to one of its atoms is too low, by up to about half where that atom is much the lighter. The layer is held still too, so the stretch of a heavy atom's bond to one of its light atoms can be several times too low. The layer serves as the surface. Its atoms stay near their places in the lowest arrangement found in which all touch the slab, and none of the slab's moves by over about 1.8 Å. Each energy is taken against that layer alone. Whatever the equation names is added to the whole layer. Whether such a layer would form, or last at a process's temperature, isn't tested here.", "the_layer_alone_in_rev-vdW-DF2": {"copies_by_their_bonds": {"Si to 2 Si": 5, "Si to 1 Ni and 1 Si": 5, "Si to 1 Ni and 2 Si": 4, "Si to 2 Ni and 1 Si": 3, "Si to 1 Si": 2, "Si to 1 Ni and 3 Si": 1}, "contacts_of_bonding_length_between_copies": {"Si–Si": 28}}, "known_errors": ["Against 9 binding energies of H, O and small molecules on Ru, Rh and Ir, derived from measurements, the mean absolute error was 0.33 eV (29% of the mean size) in rev-vdW-DF2, 0.49 (43%) in r²SCAN+rVV10, 0.33 (29%) in optB88-vdW and 0.29 (25%) in RPBE. In rev-vdW-DF2, all of them were too strong. RPBE's error is mostly that of NH₃ and two alkanes, which it binds too weakly or not at all. In rev-vdW-DF2, 7 differences between them of over 0.2 eV (0.61 on average) were 25% off, and 100% had the right sign. So rev-vdW-DF2 missed our pass mark (0.2 eV and 25%, with differences under 50% off and 85% right in sign). Trends between faces are barely tested. No measured case had a halogen, a precursor or a large ligand, or was on Mo or a compound.", "That check is of clean faces. Among spectators only two values were checked, water's binding among O on Ru and CO's barrier to burning among O on Rh (with 0.44 of a layer, against the measured 0.5), and the mean absolute error was 0.18 eV (20% of the mean size) in rev-vdW-DF2, 0.33 (37%) in r²SCAN+rVV10, 0.18 (21%) in optB88-vdW and 0.27 (30%) in RPBE. These are too few for a pass.", "A lower arrangement may exist. A fragment that is no step's reactant has seldom had such a start.", "Of 161 random states and tops on covered faces, a search twice as long from another seed found one lower by over 0.1 eV for 29 (18%), by 1.12 eV at most, and only a higher one for 25. It found one for 1 of the 2 that had none.", "In 14 random cases with no spin in the narrower cells, VASP's r²SCAN+rVV10 gave the saddles' heights over their two ends within 0.008 eV of this program's on average (1.0% of their mean size), and 0.04 eV at worst."], "search": "The learned potential PET-MAD relaxed 112 starts, and then 96 changes to the lowest. Another learned potential relaxed the lowest again, with more starts. DFT relaxed 4 of the proposed structures.", "reaction": "5 CH4(g) + H2O(g) + NH3(g) → dmap* + 6.5 H2(g)", "its_energy_eV": {"covered": {"rev-vdW-DF2": 2.82, "r²SCAN+rVV10": 3.18, "optB88-vdW": 2.64, "RPBE": 5.26, "range": "2.62 eV, 75% of their mean size (0.54 eV without RPBE)", "signs": "agree"}, "clean": {"rev-vdW-DF2": 2.39, "r²SCAN+rVV10": 2.7, "optB88-vdW": 2.22, "RPBE": 4.93}}, "rise_from_the_clean_face_eV": {"rev-vdW-DF2": 0.42, "r²SCAN+rVV10": 0.48, "optB88-vdW": 0.43, "RPBE": 0.34, "range": "0.14 eV, 34% of their mean size (0.06 eV without RPBE)", "signs": "agree"}, "in_rev-vdW-DF2": {"bonded": "O to 1 Si; N to 1 Si", "bonded_on_the_clean_face": "O to 1 Si; N to 1 Si", "bonds_to_the_slab_Å": {"O7–Si(l)": [1.69], "N11–Si(l)": [2.21]}, "own_bonds_Å": {"C1–C5": 1.53, "C5–O7": 1.42, "C5–C8": 1.53, "C8–N11": 1.5, "N11–C12": 1.48, "N11–C16": 1.49}, "bader_charge_e": -0.79, "bader_charges_e": {"C1": 0.01, "C5": 0.53, "O7": -1.35, "C8": 0.27, "N11": -1.03, "C12": 0.29, "C16": 0.28}, "work_function_eV": {"the_layer_alone": 4.51, "with_it": 3.31}, "structure_Å": "C1 0.00 0.00 5.08; H2 -0.43 -1.00 4.94; H3 -0.66 0.74 4.60; H4 0.03 0.22 6.16; C5 1.40 0.04 4.47; H6 2.03 -0.68 5.03; O7 1.42 -0.41 3.12; C8 1.98 1.45 4.64; H9 1.36 2.17 4.07; H10 1.90 1.71 5.71; N11 3.41 1.68 4.23; C12 4.32 0.69 4.84; H13 4.11 -0.31 4.44; H14 4.21 0.68 5.94; H15 5.35 0.95 4.57; C16 3.77 3.03 4.72; H17 3.66 3.09 5.81; H18 3.12 3.78 4.24; H19 4.82 3.25 4.44; Si(l) 0.31 -0.14 1.87; Si(l) 3.74 1.76 2.05"}, "notes": ["Some of the clean face's values are from a cell of another width."], "run_times": ["a search for a fragment's layers with the learned potential PET-MAD (148 atoms): 4,664 s on 16 vCPUs (AMD EPYC).", "anneals by molecular dynamics, and relaxations with a learned potential, and not DFT (140 atoms): 184 s on one shared H100.", "relaxations with a learned potential, and not DFT, 2 runs (140 to 159 atoms): 2 to 33 s each on one shared H100.", "rev-vdW-DF2 relaxation of a slab in our DFT code, 9 runs (140 to 159 atoms): 173 to 609 s each on 16 vCPUs (AMD EPYC, Intel Xeon).", "rev-vdW-DF2 single point on a slab in our DFT code, with a search for lower electronic states, 4 runs (140 to 159 atoms): 43 to 2,441 s each on 16 vCPUs (AMD EPYC, Intel Xeon).", "a search for a fragment's poses with the learned potential PET-MAD (159 atoms): 1,628 s on 16 vCPUs (Intel Xeon).", "r²SCAN+rVV10 single point on a slab in our DFT code, with a search for lower electronic states, 2 runs (140 to 159 atoms): 298 to 1,079 s each on 16 vCPUs (AMD EPYC, Intel Xeon).", "optB88-vdW single point on a slab in our DFT code, with a search for lower electronic states, 2 runs (140 to 159 atoms): 216 to 383 s each on 16 vCPUs (Intel Xeon).", "RPBE single point on a slab in our DFT code, with a search for lower electronic states, 2 runs (140 to 159 atoms): 66 to 78 s each on 16 vCPUs (AMD EPYC).", "a run of our DFT code that needed more memory (159 atoms): 994 s on 16 vCPUs (Intel Xeon).", "rev-vdW-DF2 single point on a slab in our DFT code, with a search for lower electronic states (159 atoms): 742 s on 32 vCPUs (Intel Xeon).", "rev-vdW-DF2 force constants of an adsorbate by finite differences in our DFT code, 4 runs (159 atoms): 954 to 3,452 s each on 16 vCPUs (AMD EPYC, Intel Xeon)."]}